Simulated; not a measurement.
{"formula": "LiSn", "space_group": "P2/m", "property": "Bader charges", "method": {"name": "r²SCAN, with Bader's analysis of the density", "program": "our DFT code", "known_error": "In our tests on over 100 crystals, our DFT code's and VASP's mean charges of an element differed by 0.01 e in the median, and by about 0.3 e at most, in perchlorates, where our DFT code's match a calculation with all the electrons."}, "notes": ["Sites are numbered by element in the order of the structure's list, and are given only where an element's atoms differ by 0.05 e or more.", "A Bader charge is not an oxidation state: in a salt it's usually smaller, and in an alloy it also counts how the atoms share the space.", "Our own script averages the atoms' charges, and gives any maximum of the density on a bond between two like atoms of a non-metal or metalloid to those atoms.", "Electrons between the atoms, as in an electride, count as an atom's unless the density has a maximum there.", "The values leave out spin–orbit coupling."], "values": {"mean_charges_e": {"Li": 0.87, "Sn": -0.87}, "charges_of_unlike_sites_e": {"Sn1": -0.94, "Sn2": -0.83}, "mean_basin_volumes_Å3": {"Li": 3.9, "Sn": 37.2}}, "structure": {"cell": {"a": 5.202, "b": 3.174, "c": 7.733, "beta": 104.87}, "sites": [["Li", "1a", 0, 0, 0], ["Li", "2m", 0.2247, 0, 0.6732], ["Sn", "1e", 0.5, 0.5, 0], ["Sn", "2n", 0.2667, 0.5, 0.3404]], "relaxed_in": "r²SCAN", "starting_structure": "a measured one from the Crystallography Open Database"}, "ground_state": {"method": "r²SCAN", "program": "our DFT code", "energy_above_hull_meV_per_atom": 0, "magnetic_order": "none"}, "run_times": {"this_property": ["Our DFT code, r²SCAN single point with Bader charges (6 atoms, 700 k-points): 20 s on 4 vCPUs (AMD EPYC)."]}}